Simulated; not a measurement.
{"formula": "Mg5In2Ga", "space_group": "I4/mmm", "property": "Bader charges", "method": {"name": "r²SCAN, with Bader's analysis of the density", "program": "our DFT code", "known_error": "In our tests on over 100 crystals, our DFT code's and VASP's mean charges of an element differed by 0.01 e in the median, and by about 0.3 e at most, in perchlorates, where our DFT code's match a calculation with all the electrons."}, "notes": ["Sites are numbered by element in the order of the structure's list, and are given only where an element's atoms differ by 0.05 e or more.", "A Bader charge is not an oxidation state: in a salt it's usually smaller, and in an alloy it also counts how the atoms share the space.", "Our own script averages the atoms' charges, and gives any maximum of the density on a bond between two like atoms of a non-metal or metalloid to those atoms.", "Electrons between the atoms, as in an electride, count as an atom's unless the density has a maximum there."], "structure": {"cell": {"a": 4.47, "c": 17.186}, "sites": [["Mg", "2a", 0, 0, 0], ["Mg", "8g", 0, 0.5, 0.1197], ["In", "4e", 0, 0, 0.2479], ["Ga", "2b", 0, 0, 0.5]], "relaxed_in": "r²SCAN", "starting_structure": "a calculated one from the Alexandria database"}, "values": {"mean_charges_e": {"Mg": 1.23, "In": -1.32, "Ga": -3.5}, "charges_of_unlike_sites_e": {"Mg1": 0.82, "Mg2": 1.33}, "mean_basin_volumes_Å3": {"Mg": 9.8, "In": 35.7, "Ga": 51.5}}, "ground_state": {"method": "r²SCAN", "program": "our DFT code", "energy_above_hull_meV_per_atom": 47, "magnetic_order": "none"}, "run_times": {"this_property": ["Our DFT code, r²SCAN single point with Bader charges (8 atoms, 512 k-points): 18 s on 4 vCPUs (AMD EPYC)."]}}